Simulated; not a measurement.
{"formula": "KCrUO6(NO3)", "space_group": "P2_1/c", "property": "orbital make-up of the electronic states", "method": {"name": "r²SCAN, with Löwdin's projections of the states", "program": "our DFT code", "known_error": "In our tests on 61 crystals, our DFT code and VASP agreed within 0.05 eV on a centre and 1 point on a share nine times in ten, but another choice of orbitals often changes a share by 10 to 60% of itself, and typically moves a centre by 0.1 eV, or by 0.3 for an early metal's d and 0.7 for a metal's p."}, "notes": ["Our DFT code projects the states on free atoms' orbitals, made orthogonal by Löwdin's method, and our own script averages over energy, so counts and shares are approximate.", "A shell's centre is the mean energy of the middle 80% of its filled states, over all its element's atoms, and its marks are the means around their 10% and 90% points. Its count includes its share of the bonds, so a formally empty shell has one too.", "What a shell has below the lowest energy that is counted, as in the 2s bands of N, O and F, is left out, so its count can be short.", "Energies are from the valence-band top, and states are counted down to −12 eV, or −17 for K 3p. A shell may have gaps between its marks, so its centre is a mean and needn't be a level. Weight in a distant band can pull a mark far out, and the centre too.", "In reality the 5f states of U are much changed by spin–orbit coupling and by correlation, which are left out, so their figures are only a rough guide.", "The shares of the highest filled and the lowest empty state are means over any states that are degenerate with them. Those within 0.3 eV can differ, since a flatter band nearby can outweigh that state.", "The rest of the states lies in shells that aren't named, such as most elements' outer s, or in no orbital, as between the atoms. Most metals' empty p shells aren't projected on, so their neighbours' counts and shares take in part of that weight.", "The d shell of U is wide enough to take in part of the neighbours' states, so its weight in the filled states can be too high.", "The remaining notes are on the crystal's structure and ground state.", "Where empty 5f levels set the gap, that in r²SCAN can be far narrower than a hybrid functional's, and we haven't tested it against measurement.", "With spin–orbit coupling a gap in r²SCAN is usually too narrow, so it needn't be nearer the real one than the gap without."], "caution": "The crystal's structure or ground state is in some doubt; see the notes after the results.", "values": {"filled_shells": {"K 3p": {"electrons_per_atom": 6.0, "centre_eV": -10.7, "lower_mark_eV": -10.9, "upper_mark_eV": -10.4}, "Cr 3d": {"electrons_per_atom": 3.9, "centre_eV": -3.73, "lower_mark_eV": -4.4, "upper_mark_eV": -2.6}, "U 6d": {"electrons_per_atom": 1.6, "centre_eV": -3.07, "lower_mark_eV": -5.4, "upper_mark_eV": -1.8}, "U 5f": {"electrons_per_atom": 2.6, "centre_eV": -1.53, "lower_mark_eV": -3.3, "upper_mark_eV": -0.2}, "N 2p": {"electrons_per_atom": 1.8, "centre_eV": -7.44, "lower_mark_eV": -7.6, "upper_mark_eV": -6.9}, "O 2p": {"electrons_per_atom": 4.5, "centre_eV": -2.18, "lower_mark_eV": -5.8, "upper_mark_eV": -0.5}}, "shares_within_0.3_eV_of_the_valence_band_top_percent": {"O 2p": 84, "U 5f": 11, "U 6d": 1, "the rest": 4}, "shares_within_0.3_eV_of_the_conduction_band_bottom_percent": {"U 5f": 64, "Cr 3d": 21, "O 2p": 12, "U 6d": 1, "the rest": 2}, "shares_of_the_highest_filled_state_percent": {"O 2p": 72, "U 5f": 21, "the rest": 7}, "shares_of_the_lowest_empty_state_percent": {"U 5f": 53, "Cr 3d": 29, "O 2p": 14, "U 6d": 2, "the rest": 2}}, "structure": {"cell": {"a": 10.026, "b": 7.225, "c": 14.292, "beta": 125.16}, "sites": [["K", "4e", 0.1831, 0.0545, 0.1849], ["Cr", "4e", 0.3618, 0.5681, 0.312], ["U", "4e", 0.3149, 0.7038, 0.0389], ["N", "4e", 0.1223, 0.133, 0.4229], ["O", "4e", 0.0362, 0.235, 0.8719], ["O", "4e", 0.1278, 0.6703, 0.4731], ["O", "4e", 0.1702, 0.0231, 0.378], ["O", "4e", 0.1714, 0.0929, 0.5249], ["O", "4e", 0.2321, 0.0933, 0.7666], ["O", "4e", 0.3218, 0.6972, 0.2021], ["O", "4e", 0.3529, 0.6993, 0.4029], ["O", "4e", 0.4529, 0.5232, 0.624], ["O", "4e", 0.4984, 0.0778, 0.3885]], "relaxed_in": "r²SCAN", "starting_structure": "a calculated one from the Materials Project"}, "ground_state": {"method": "r²SCAN", "program": "our DFT code", "energy_above_hull_meV_per_atom": 0, "magnetic_order": "none"}, "notes_on_the_results": {"notes": ["The highest energy at which K 3p holds most of the states is −10.39 eV, and the next band begins 0.85 eV above that.", "The remaining notes are on the crystal's structure and ground state.", "The ground state's band edges weren't searched for again with spin–orbit coupling, so its gap with that may be too wide."]}, "run_times": {"this_property": ["Our DFT code, r²SCAN single point with density of states (52 atoms, 36 k-points, 240-point k-mesh for the density of states): 4.0 min on 16 vCPUs (AMD EPYC)."]}}